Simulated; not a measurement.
{"formula": "CuNi2F6", "space_group": "P4_2/mnm", "property": "relaxed structure and formation energy", "method": {"name": "r²SCAN+U (U = 3 eV on Cu and 2.4 eV on Ni)", "program": "dft", "known_error": "On oxides, oxysalts and halides of mono- and divalent Cu in our tests, each left out of the fit of its elements' energies, it missed measured formation enthalpies by 0.02 eV per atom on average. Its competing phases and elements may have used one too. Put on one zero, their energies agreed within 0.13 meV per atom in nine of ten, but about one magnetic run in fifty ended in another state."}, "notes": ["A learned potential took the relaxation's first steps, and DFT finished it. No distortion of lower symmetry was looked for, except any that an order of spins or orbitals brings, so the crystal may be unstable against one.", "The hull is built from a list of measured and predicted phases of these elements, in the same method. Most of those were relaxed by a learned potential and then loosely by DFT, which in a few left the potential's cell as it was.", "The energies of the metals with a U, and of O₂, F₂ and Cl₂, each have a shift that is fitted to measured formation enthalpies.", "In our tests on fluorides of Cr and Co, the method favoured the metal's higher valence by about 0.2 eV per metal atom, which bears on the energy above the hull.", "A label such as F1 counts that element's sites, in the structure's order.", "The formation energy is relative to Cu's fitted energy, Ni's fitted energy and F₂'s fitted energy.", "Our list of phases has no other structure of this formula, so none was compared.", "In our tests on five chlorides and bromides, the gap in r²SCAN with a U was up to 1.5 eV too narrow. We have tested no fluoride, whose gap may be several eV too narrow.", "r²SCAN+U can choose the wrong magnetic order, or give one to a crystal that really has none.", "Where Cu is beyond divalent, the gap and the moments can be false: r²SCAN with a U gave both to LaCuO₃, whose films are paramagnetic metals (Wang et al., arXiv:2504.07369, 2025)."], "caution": "Some of these results are doubtful; see the notes after them.", "values": {"formation_energy_eV_per_atom": -2.152, "energy_above_hull_meV_per_atom": 13, "band_gap_eV": 2.39, "gap_is_direct": false, "least_direct_gap_eV": 2.5, "density_g_per_cm3": 4.89, "volume_Å3_per_atom": 11.12, "magnetic_order": "antiferromagnetic", "kind_of_order_is_decided_in_this_method": true, "net_moment_μB_per_formula_unit": 0.0, "dimensions_of_bonding": 3, "is_polar": false, "nearest_neighbours_Å": {"Cu–F": 1.93, "Ni–F": 1.97}, "neighbours": {"Cu": "6 F (2 at 1.93 and 4 at 2.06 Å) [CuF₆ octahedron, angles 78 to 102°]", "Ni": "6 F (2 at 1.97, 2 at 2.00 and 2 at 2.06 Å) [NiF₆ octahedron, angles 80 to 100°]", "F1": "1 Cu at 1.93 Å and 2 Ni at 2.06 Å", "F2": "2 Ni at 1.97 and 2.00 Å and 1 Cu at 2.06 Å"}, "shortest_distances_of_other_pairs_Å": {"Cu–Ni": 3.14, "Ni–Ni": 3.15}, "lowest_mixture_of_other_formulas": [{"formula": "NiF2", "space_group": "P4_2/mnm", "share_of_atoms": 0.667, "formation_energy_eV_per_atom": -2.309, "structure_is_from": "the Materials Project"}, {"formula": "CuF2", "space_group": "P2_1/c", "share_of_atoms": 0.333, "formation_energy_eV_per_atom": -1.878, "structure_is_from": "the Materials Project"}], "energy_above_that_mixture_meV_per_atom": 13}, "structure": {"cell": {"a": 4.609, "c": 9.42}, "sites": [["Cu", "2a", 0, 0, 0], ["Ni", "4e", 0, 0, 0.3329], ["F", "4f", 0.2966, 0.2966, 0], ["F", "8j", 0.3014, 0.3014, 0.3294]], "relaxed_in": "r²SCAN+U (U = 3 eV on Cu and 2.4 eV on Ni)", "before_relaxation": {"source": "a calculated one from the Alexandria database", "space_group": "P4_2/mnm", "cell": {"a": 4.695, "c": 9.437}, "sites": [["Cu", "2a", 0, 0, 0], ["Ni", "4e", 0, 0, 0.333], ["F", "4f", 0.304, 0.304, 0], ["F", "8j", 0.303, 0.303, 0.3313]]}}, "notes_on_the_results": {"notes": ["The relaxed crystal is itself among the listed phases, one from Alexandria.", "Occupations of the d shells' natural orbitals, out of 1 for each spin, with U = 3 eV on Cu and 2.4 eV on Ni: Cu, majority 1.00, 0.99 × 4 and minority 1.00 × 4, 0.18; Ni, majority 1.00 × 4, 0.99 and minority 1.00 × 3, 0.11, 0.09.", "The electrons with a U may settle in several states, and this is the lowest that a search found in this cell.", "The band gap is indirect, from X to M. The least direct gap lies at a point near k = (0.29, 0.29, 0). Here k is in the reciprocal axes of the conventional cell."]}, "run_times": {"relaxation_and_ground_state": ["The learned potential PET-OMat, first guess at the structure, which DFT may not use (18 atoms): 6 s on 4 vCPUs (Intel Xeon).", "r²SCAN+U single point, 24 runs: from 9 s (18 atoms, 75 k-points, light settings) to 39 s (36 atoms, 32 k-points, spin-polarised, light settings) on 4 vCPUs (AMD EPYC), summing to 9.2 min.", "r²SCAN+U single point, 5 runs (spin-polarised): from 13 s to 21 s (both of those: 36 atoms, 32 k-points, light settings) on 16 vCPUs, summing to 90 s.", "r²SCAN+U search for the lowest filling of the orbitals, 2 runs (18 atoms, 16 k-points, spin-polarised, light settings): 10 to 51 s each on 4 vCPUs (AMD EPYC).", "r²SCAN+U relaxation, 2 runs (18 atoms, spin-polarised, 5 steps): 12 s (75 k-points) and 23 s (192 k-points) on 16 vCPUs (AMD EPYC).", "r²SCAN+U single point with band energies, 2 runs (18 atoms, 192 k-points, spin-polarised): 19 s (bands at 42 k-points) and 26 s (bands at 86 k-points) on 16 vCPUs (AMD EPYC).", "Together these used 86 vCPU-minutes."]}}